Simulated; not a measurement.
{"material": "Na(110) on HfN(001) (rock salt structure)", "family": "metal films on conducting carbides and nitrides", "design": {"metal": "Na(110)", "substrate": "HfN(001)"}, "interface": "Na(110) on HfN(001) (rock salt structure)", "metal_structure": "bcc", "model": "A clean film on a clean face, at 0 K. It is strained to a common cell with at least six of its atoms to a layer, and never to a smaller one or a multiple of that, even where the two lattices match, so it usually meets the face at many different sites. The work of adhesion is the work to part them, or twice the metal's surface energy if that is less. The contact angle follows from it by the Young–Dupré equation.", "method": "r²SCAN+rVV10 with PAW at 450 eV, in the DFT code. The learned potential PET-MAD searched for the face's reconstruction and the film's placing, and DFT relaxed the lowest that it found, with the ceramic's lower half held and the film's outer layers rigid. There is no dipole correction. Each material's crystal and surface energy, and an insulator's band edges, were calculated once beforehand, and aren't among this design's timed runs.", "check_against_measurements": {"summary": "The work of adhesion was compared with published wetting, mostly read at second hand (Samsonov 1980, Xiao 1996, Nicholas 1998, Frage 2002, and others). Nearly all is of liquid drops, whose works were divided by 0.78, the median ratio of the liquids' measured tensions to the calculated surface energies. Only six pairs on these crystals were scored, too few for a verdict. Changes between Ag, Cu, Co and Ni on TiN were 0.89 J/m² off, against 1.68 for predicting none. The one change of substrate was 2.7 J/m² off, against a single doubtful angle for Co on ZrN, so the least change is supported only for a change of metal. On TiN and TiC, Ag, Cu, Co and Sn came out 0.5 to 1.2 J/m² too high. Pairs that reacted in the laboratory or were disputed were left out, though some are allowed here, such as Co on TiC. The angle was not scored, and the height is unchecked. Those six are all on the rock salt structure. Two that were found later, Cu on Mo₂C and Ag on Ti₂SnC, were missed by 0.1 and 0.2 J/m². The second was calculated to wet fully, so its value is just twice silver's surface energy. The other structures are unchecked, as are films of Sb, Bi and compounds.", "properties": {"work of adhesion": {"bar": "missed, with an error in a change of 1.30 J/m² where at most 0.45 was allowed, on 4 independent changes where 8 were needed", "least_change_taken_as_resolved": "1.5 J/m²"}}}, "caution": "Some of these results are doubtful; see the notes after them.", "work_of_adhesion_J_per_m2": 0.53, "work_to_part_J_per_m2": 0.84, "work_to_part_before_sides_relax_J_per_m2": 0.97, "work_to_part_by_PET_MAD_J_per_m2": 0.45, "given_back_as_sides_relax_J_per_m2": {"film": 0.05, "ceramic": 0.09}, "contact_angle_degrees": 0, "metal_surface_energy_J_per_m2": 0.26, "ceramic_surface_energy_mean_of_both_faces_J_per_m2": 2.04, "first_layer_above_highest_ceramic_atom_angstrom": 2.86, "first_layer_to_nearest_ceramic_atom": {"Na–N": {"least_angstrom": 2.77, "mean_angstrom": 2.95, "film_atoms": 10, "film_atoms_near_the_least": 8, "near_means_within_angstrom": 0.35}, "Na–Hf": {"least_angstrom": 3.43, "mean_angstrom": 3.47, "film_atoms": 10, "film_atoms_near_the_least": 10, "near_means_within_angstrom": 0.35}}, "in_the_top_angstrom_of_a_cell_of_the_bare_face": "1 N and 1 Hf", "area_angstrom2": 122.3, "film_principal_strains": [-0.0005, -0.0231], "angle_as_laid_between_film_shortest_in_plane_bond_and_face_shortest_repeat_degrees": 26.6, "k_mesh": [4, 2, 1], "structure_relaxed_by_PET_MAD": {"cell_angstrom": [[3.193, 6.385, 0.0], [-15.963, 6.385, 0.0], [0.0, 0.0, 29.712]], "elements": ["N", "N", "N", "N", "N", "N", "N", "N", "N", "N", "N", "N", "Hf", "Hf", "Hf", "Hf", "Hf", "Hf", "Hf", "Hf", "Hf", "Hf", "Hf", "Hf", "N", "N", "N", "N", "N", "N", "N", "N", "N", "N", "N", "N", "Hf", "Hf", "Hf", "Hf", "Hf", "Hf", "Hf", "Hf", "Hf", "Hf", "Hf", "Hf", "N", "N", "N", "N", "N", "N", "N", "N", "N", "N", "N", "N", "Hf", "Hf", "Hf", "Hf", "Hf", "Hf", "Hf", "Hf", "Hf", "Hf", "Hf", "Hf", "N", "N", "N", "N", "N", "N", "N", "N", "N", "N", "N", "N", "Hf", "Hf", "Hf", "Hf", "Hf", "Hf", "Hf", "Hf", "Hf", "Hf", "Hf", "Hf", "Na", "Na", "Na", "Na", "Na", "Na", "Na", "Na", "Na", "Na", "Na", "Na", "Na", "Na", "Na", "Na", "Na", "Na", "Na", "Na", "Na", "Na", "Na", "Na", "Na", "Na", "Na", "Na", "Na", "Na", "Na", "Na", "Na", "Na", "Na", "Na", "Na", "Na", "Na", "Na"], "positions_angstrom": [[-11.174, 7.981, 5.5], [-11.174, 11.174, 5.5], [-7.982, 7.981, 5.5], [-11.174, 4.788, 5.5], [-4.789, 4.788, 5.5], [-4.789, 7.981, 5.5], [-7.982, 4.788, 5.5], [-1.596, 4.788, 5.5], [-1.596, 7.981, 5.5], [-14.367, 7.981, 5.5], [1.596, 4.788, 5.5], [-1.596, 1.596, 5.5], [-12.77, 6.385, 5.663], [-12.77, 9.578, 5.663], [-9.578, 6.385, 5.663], [-9.578, 9.578, 5.663], [-6.385, 3.192, 5.663], [-6.385, 6.385, 5.663], [-6.385, 9.578, 5.663], [-3.192, 3.192, 5.663], [-3.192, 6.385, 5.663], [-12.77, 12.77, 5.663], [0.0, 3.192, 5.663], [0.0, 6.385, 5.663], [-12.77, 6.385, 7.816], [-12.77, 9.578, 7.816], [-9.578, 6.385, 7.816], [-9.578, 9.578, 7.816], [-6.385, 3.193, 7.816], [-6.385, 6.385, 7.816], [-6.385, 9.578, 7.816], [-3.193, 3.193, 7.816], [-3.193, 6.385, 7.816], [0.0, 0.0, 7.816], [0.0, 3.193, 7.816], [0.0, 6.385, 7.816], [-11.174, 7.982, 7.816], [-11.174, 11.174, 7.816], [-7.982, 7.982, 7.816], [-11.174, 4.789, 7.816], [-4.789, 4.789, 7.816], [-4.789, 7.982, 7.816], [-7.982, 4.789, 7.816], [-1.596, 4.789, 7.816], [-1.596, 7.982, 7.816], [-14.367, 7.982, 7.816], [1.596, 4.789, 7.816], [-1.596, 1.596, 7.816], [-11.172, 7.984, 10.154], [-11.172, 11.177, 10.141], [-7.977, 7.984, 10.16], [-11.173, 4.795, 10.155], [-4.788, 4.793, 10.163], [-4.785, 7.985, 10.151], [-7.98, 4.797, 10.155], [-1.595, 4.787, 10.157], [-1.597, 7.984, 10.151], [-14.366, 7.985, 10.153], [1.598, 4.788, 10.158], [-1.598, 1.599, 10.158], [-12.77, 6.391, 10.064], [-12.773, 9.577, 10.065], [-9.578, 6.391, 10.069], [-9.575, 9.577, 10.061], [-6.386, 3.201, 10.068], [-6.384, 6.389, 10.07], [-6.387, 9.584, 10.063], [-3.196, 3.195, 10.072], [-3.193, 6.382, 10.069], [-0.005, 0.005, 10.061], [-0.002, 3.193, 10.069], [-0.0, 6.384, 10.064], [-12.78, 6.382, 12.374], [-12.757, 9.584, 12.377], [-9.58, 6.392, 12.384], [-9.577, 9.582, 12.346], [-6.394, 3.197, 12.368], [-6.378, 6.397, 12.376], [-6.383, 9.586, 12.343], [-3.197, 3.185, 12.375], [-3.181, 6.386, 12.37], [3.197, 6.383, 12.346], [0.004, 3.188, 12.383], [0.003, 6.38, 12.349], [-11.175, 7.982, 12.307], [-11.171, 11.175, 12.272], [-7.975, 7.994, 12.32], [-11.185, 4.789, 12.309], [-4.792, 4.792, 12.328], [-4.783, 7.988, 12.297], [-7.991, 4.799, 12.305], [-1.589, 4.782, 12.312], [-1.601, 7.979, 12.297], [-14.369, 7.981, 12.306], [1.607, 4.789, 12.315], [-1.604, 1.584, 12.316], [-12.789, 15.874, 15.111], [-11.341, 19.066, 15.5], [-15.4, 19.142, 15.214], [-16.269, 15.859, 15.133], [-18.924, 19.322, 15.14], [-19.832, 16.044, 15.232], [-22.426, 19.218, 15.112], [-20.904, 22.445, 15.513], [-25.127, 22.428, 15.193], [-26.113, 19.103, 15.22], [-10.963, 15.734, 18.271], [-12.472, 12.54, 18.242], [-13.597, 18.182, 18.216], [-15.117, 14.998, 18.327], [-16.124, 20.763, 18.317], [-17.685, 17.567, 18.174], [-20.257, 20.17, 18.317], [-21.788, 16.992, 18.213], [-22.88, 22.718, 18.283], [-24.35, 19.517, 18.251], [-13.066, 15.387, 21.236], [-11.469, 18.579, 21.236], [-15.62, 17.941, 21.236], [-17.216, 14.748, 21.236], [-18.174, 20.495, 21.236], [-19.77, 17.302, 21.236], [-22.324, 19.856, 21.236], [-20.728, 23.049, 21.236], [-24.878, 22.41, 21.236], [-26.475, 19.218, 21.236], [-10.99, 15.706, 24.212], [-12.587, 12.513, 24.212], [-13.544, 18.26, 24.212], [-15.141, 15.067, 24.212], [-16.099, 20.814, 24.212], [-17.695, 17.622, 24.212], [-20.249, 20.176, 24.212], [-21.845, 16.983, 24.212], [-22.803, 22.73, 24.212], [-24.399, 19.537, 24.212]]}, "structure_relaxed_by_DFT": {"cell_angstrom": [[3.193, 6.385, 0.0], [-15.963, 6.385, 0.0], [0.0, 0.0, 29.712]], "elements": ["N", "N", "N", "N", "N", "N", "N", "N", "N", "N", "N", "N", "Hf", "Hf", "Hf", "Hf", "Hf", "Hf", "Hf", "Hf", "Hf", "Hf", "Hf", "Hf", "N", "N", "N", "N", "N", "N", "N", "N", "N", "N", "N", "N", "Hf", "Hf", "Hf", "Hf", "Hf", "Hf", "Hf", "Hf", "Hf", "Hf", "Hf", "Hf", "N", "N", "N", "N", "N", "N", "N", "N", "N", "N", "N", "N", "Hf", "Hf", "Hf", "Hf", "Hf", "Hf", "Hf", "Hf", "Hf", "Hf", "Hf", "Hf", "N", "N", "N", "N", "N", "N", "N", "N", "N", "N", "N", "N", "Hf", "Hf", "Hf", "Hf", "Hf", "Hf", "Hf", "Hf", "Hf", "Hf", "Hf", "Hf", "Na", "Na", "Na", "Na", "Na", "Na", "Na", "Na", "Na", "Na", "Na", "Na", "Na", "Na", "Na", "Na", "Na", "Na", "Na", "Na", "Na", "Na", "Na", "Na", "Na", "Na", "Na", "Na", "Na", "Na", "Na", "Na", "Na", "Na", "Na", "Na", "Na", "Na", "Na", "Na"], "positions_angstrom": [[-11.174, 7.981, 5.5], [-11.174, 11.174, 5.5], [-7.982, 7.981, 5.5], [-11.174, 4.788, 5.5], [-4.789, 4.788, 5.5], [-4.789, 7.981, 5.5], [-7.982, 4.788, 5.5], [-1.596, 4.788, 5.5], [-1.596, 7.981, 5.5], [-14.367, 7.981, 5.5], [1.596, 4.788, 5.5], [-1.596, 1.596, 5.5], [-12.77, 6.385, 5.663], [-12.77, 9.578, 5.663], [-9.578, 6.385, 5.663], [-9.578, 9.578, 5.663], [-6.385, 3.192, 5.663], [-6.385, 6.385, 5.663], [-6.385, 9.578, 5.663], [-3.192, 3.192, 5.663], [-3.192, 6.385, 5.663], [-12.77, 12.77, 5.663], [0.0, 3.192, 5.663], [0.0, 6.385, 5.663], [-12.77, 6.385, 7.816], [-12.77, 9.578, 7.816], [-9.578, 6.385, 7.816], [-9.578, 9.578, 7.816], [-6.385, 3.193, 7.816], [-6.385, 6.385, 7.816], [-6.385, 9.578, 7.816], [-3.193, 3.193, 7.816], [-3.193, 6.385, 7.816], [0.0, 0.0, 7.816], [0.0, 3.193, 7.816], [0.0, 6.385, 7.816], [-11.174, 7.982, 7.816], [-11.174, 11.174, 7.816], [-7.982, 7.982, 7.816], [-11.174, 4.789, 7.816], [-4.789, 4.789, 7.816], [-4.789, 7.982, 7.816], [-7.982, 4.789, 7.816], [-1.596, 4.789, 7.816], [-1.596, 7.982, 7.816], [-14.367, 7.982, 7.816], [1.596, 4.789, 7.816], [-1.596, 1.596, 7.816], [-11.173, 7.982, 10.147], [-11.174, 11.174, 10.139], [-7.979, 7.981, 10.146], [-11.175, 4.791, 10.144], [-4.788, 4.789, 10.154], [-4.786, 7.983, 10.145], [-7.982, 4.792, 10.147], [-1.596, 4.786, 10.15], [-1.598, 7.98, 10.146], [-14.368, 7.981, 10.146], [1.597, 4.786, 10.145], [-1.599, 1.596, 10.146], [-12.771, 6.389, 10.053], [-12.769, 9.575, 10.054], [-9.578, 6.388, 10.056], [-9.574, 9.575, 10.043], [-6.385, 3.197, 10.058], [-6.382, 6.385, 10.059], [-6.386, 9.58, 10.044], [-3.196, 3.193, 10.061], [-3.191, 6.38, 10.06], [-0.003, 0.002, 10.042], [-0.0, 3.19, 10.057], [0.001, 6.382, 10.047], [-12.782, 6.384, 12.332], [-12.757, 9.582, 12.336], [-9.583, 6.39, 12.341], [-9.572, 9.579, 12.297], [-6.398, 3.2, 12.331], [-6.379, 6.397, 12.335], [-6.388, 9.584, 12.297], [-3.2, 3.186, 12.336], [-3.179, 6.382, 12.332], [3.192, 6.384, 12.294], [0.004, 3.186, 12.34], [0.008, 6.378, 12.303], [-11.172, 7.985, 12.321], [-11.171, 11.175, 12.298], [-7.977, 7.99, 12.321], [-11.184, 4.794, 12.316], [-4.79, 4.792, 12.344], [-4.785, 7.989, 12.316], [-7.994, 4.798, 12.32], [-1.583, 4.781, 12.328], [-1.598, 7.977, 12.319], [-14.37, 7.98, 12.319], [1.61, 4.783, 12.318], [-1.6, 1.588, 12.322], [-12.78, 15.842, 15.116], [-11.474, 19.079, 15.432], [-15.508, 19.117, 15.168], [-16.208, 15.836, 15.102], [-18.977, 19.347, 15.106], [-19.706, 16.023, 15.193], [-22.426, 19.194, 15.11], [-20.935, 22.401, 15.439], [-25.159, 22.456, 15.182], [-26.042, 19.096, 15.207], [-10.957, 15.741, 18.286], [-12.474, 12.539, 18.204], [-13.603, 18.17, 18.202], [-15.114, 14.977, 18.343], [-16.087, 20.76, 18.34], [-17.678, 17.568, 18.141], [-20.257, 20.165, 18.332], [-21.781, 16.959, 18.16], [-22.866, 22.725, 18.29], [-24.336, 19.516, 18.267], [-13.063, 15.386, 21.237], [-11.467, 18.578, 21.237], [-15.617, 17.94, 21.237], [-17.213, 14.747, 21.237], [-18.171, 20.494, 21.237], [-19.767, 17.301, 21.237], [-22.322, 19.855, 21.237], [-20.725, 23.048, 21.237], [-24.876, 22.409, 21.237], [-26.472, 19.217, 21.237], [-10.988, 15.705, 24.213], [-12.584, 12.512, 24.213], [-13.542, 18.259, 24.213], [-15.138, 15.066, 24.213], [-16.096, 20.813, 24.213], [-17.692, 17.62, 24.213], [-20.246, 20.174, 24.213], [-21.843, 16.982, 24.213], [-22.8, 22.729, 24.213], [-24.397, 19.536, 24.213]]}, "work_of_adhesion_is_capped": "The calculated work to part is larger than the metal's own work of cohesion, so the work of adhesion is the latter. The work to part is the interface's, and a margin of under about 0.1 J/m² doesn't settle which would break first.", "notes_on_the_results": {"warnings": ["The first layer's atoms have moved sideways against one another by 0.9 Å in rms, so that layer has turned or rearranged under the rest of the film, and the results are for that structure. In PET-MAD this placing takes 0.45 J/m² to part, against a median of 0.44 for all 16."]}, "run_times": ["search of a film's placings with PET-MAD (136 atoms): 102 s on 16 vCPUs (AMD EPYC).", "r²SCAN+rVV10 relaxation of a slab, 5 runs (40 to 136 atoms): 25 to 866 s each on 16 vCPUs (AMD EPYC, Intel Xeon)."]}